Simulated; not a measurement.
{"formula": "LaZnAsO", "space_group": "P4/nmm", "property": "relaxed structure and formation energy", "method": {"name": "r²SCAN", "program": "dft", "known_error": "On compounds other than oxides and halides in our tests, it missed measured formation enthalpies by 0.06 eV per atom and volumes by 1.6% on average. Its competing phases and elements may have used any of our builds. Put on one zero, their energies agreed within 0.13 meV per atom in nine of ten, but about one magnetic run in fifty ended in another state."}, "notes": ["A learned potential took the relaxation's first steps, and DFT finished it. No distortion of lower symmetry was looked for, except any that an order of spins or orbitals brings, so the crystal may be unstable against one.", "The hull is built from a list of measured and predicted phases of these elements, in the same method. Most of those were relaxed by a learned potential and then loosely by DFT, which in a few left the potential's cell as it was.", "Our list of phases has no other structure of this formula, so none was compared."], "values": {"formation_energy_eV_per_atom": -2.086, "energy_above_hull_meV_per_atom": 0, "cohesive_energy_eV_per_atom": 4.86, "band_gap_eV": 0.88, "gap_is_direct": true, "least_direct_gap_eV": 0.88, "density_g_per_cm3": 6.43, "volume_Å3_per_atom": 19.04, "magnetic_order": "none", "dimensions_of_bonding": 3, "is_polar": false, "nearest_neighbours_Å": {"La–O": 2.38, "Zn–As": 2.56}, "neighbours": {"La": "4 O at 2.38 Å and 4 As at 3.41 Å [LaO₄As₄ square antiprism]", "Zn": "4 As at 2.56 Å and 4 Zn at 2.89 Å [ZnAs₄ tetrahedron]", "As": "4 Zn at 2.56 Å and 4 La at 3.41 Å", "O": "4 La at 2.38 Å"}, "shortest_distances_of_other_pairs_Å": {"La–La": 3.78, "La–Zn": 3.91}, "lowest_mixture_of_other_formulas": [{"formula": "LaZn3As3", "space_group": "R-3", "share_of_atoms": 0.583, "formation_energy_eV_per_atom": -0.723, "structure_is_by_analogy": true}, {"formula": "La2O3", "space_group": "P-3m1", "share_of_atoms": 0.417, "formation_energy_eV_per_atom": -3.683, "structure_is_from": "the Materials Project"}], "energy_above_that_mixture_meV_per_atom": -130}, "measured": ["Measured: band gap 1.5 eV (tetragonal ZrCuSiAs-type, quoted from earlier work)."], "structure": {"origin_choice": 2, "cell": {"a": 4.09, "c": 9.109}, "sites": [["La", "2c", 0.25, 0.25, 0.3662], ["Zn", "2a", 0.75, 0.25, 0], ["As", "2c", 0.25, 0.25, 0.8314], ["O", "2b", 0.75, 0.25, 0.5]], "relaxed_in": "r²SCAN", "before_relaxation": {"source": "a calculated one from the Materials Project", "space_group": "P4/nmm", "origin_choice": 2, "cell": {"a": 4.111, "c": 9.167}, "sites": [["La", "2c", 0.25, 0.25, 0.3671], ["Zn", "2a", 0.75, 0.25, 0], ["As", "2c", 0.25, 0.25, 0.8289], ["O", "2b", 0.75, 0.25, 0.5]]}}, "notes_on_the_results": {"notes": ["Through its 4 As and 4 O, La shares faces with 4 La, edges with 4 La and 4 Zn, and corners with 4 La and 8 Zn. Through its 4 As, Zn shares edges with 4 La and 4 Zn, and corners with 8 La and 4 Zn (Zn–As–Zn 106°).", "The formation energy is relative to double hcp La, hcp Zn, black As (not its usual form) and O₂ molecules.", "The LaZn₃As₃ in the mixture lies 3 meV per atom below a measured form, which is in space group Pnma (COD 4326722).", "The relaxed crystal is itself among the listed phases, one from the Materials Project, and the Materials Project or the COD lists a sample in its space group.", "No moments survive from a start with parallel spins.", "The band gap is direct, at Γ.", "At its size, the gap in r²SCAN is typically 20 to 40% too narrow, by our tests, and can be under half the real one."]}, "run_times": {"relaxation_and_ground_state": ["r²SCAN single point, 2 runs (8 atoms): 6 s (256 k-points) and 7 s (64 k-points, spin-polarised) on 4 vCPUs (AMD EPYC).", "r²SCAN relaxation (8 atoms, 128 k-points, 5 steps): 8 s on 4 vCPUs (AMD EPYC).", "r²SCAN single point with band energies, 4 runs (8 atoms, 144 k-points): from 4 s (bands at 13 k-points) to 7 s (bands at 102 k-points) on 4 vCPUs (AMD EPYC), summing to 19 s.", "Together these used 2.7 vCPU-minutes."]}}